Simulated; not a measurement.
{"formula": "ZnS", "space_group": "P3m1", "property": "Seebeck coefficient against doping and temperature", "of": {"carriers": "holes"}, "method": {"name": "Boltzmann equation at a constant relaxation time, on r²SCAN's bands with spin–orbit coupling", "program": "The DFT code and BoltzTraP2 26.3.1", "known_error": "In our only tests with gaps over 1 eV in r²SCAN, on three oxides and TiCoSb, whose gaps reach 2.2 eV, it fell short of all 14 measured coefficients, typically by a third. Our checks add no k-points between the lines that a note describes, so a value can occasionally be off by several times what they show, above all where many bands cross near an edge, as in a supercell."}, "notes": ["Each mass is that of one parabolic band with as many holes and the same conductivity or Seebeck coefficient.", "The values without an axis are for grains of all orientations side by side.", "While one sign of carrier conducts, the coefficient depends on how the relaxation time changes with energy, and not on its length. The second set of values has scattering in proportion to the density of states, which in doped crystals missed measurements by more, nearly always falling short, and sometimes had the wrong sign.", "Doping only moves the Fermi level in the static crystal's bands, which is crude at 10²¹ per cm³. Phonon drag and polarons are left out, and whether the crystal can be so doped or so heated isn't calculated.", "The remaining notes are on the crystal's structure and ground state.", "The gap in r²SCAN is typically 20 to 30% too narrow, by our tests."], "caution": "Some of these results are doubtful; see the notes after them.", "structure": {"cell": {"a": 3.81, "c": 31.133}, "sites": [["Zn", "1a", 0, 0, 0], ["Zn", "1a", 0, 0, 0.2002], ["Zn", "1a", 0, 0, 0.4004], ["Zn", "1a", 0, 0, 0.7002], ["Zn", "1b", "1/3", "2/3", 0.1001], ["Zn", "1b", "1/3", "2/3", 0.5003], ["Zn", "1b", "1/3", "2/3", 0.8001], ["Zn", "1c", "2/3", "1/3", 0.3003], ["Zn", "1c", "2/3", "1/3", 0.6002], ["Zn", "1c", "2/3", "1/3", 0.9001], ["S", "1a", 0, 0, 0.0749], ["S", "1a", 0, 0, 0.2751], ["S", "1a", 0, 0, 0.4753], ["S", "1a", 0, 0, 0.7751], ["S", "1b", "1/3", "2/3", 0.1752], ["S", "1b", "1/3", "2/3", 0.5752], ["S", "1b", "1/3", "2/3", 0.8751], ["S", "1c", "2/3", "1/3", 0.3753], ["S", "1c", "2/3", "1/3", 0.6752], ["S", "1c", "2/3", "1/3", 0.975]], "relaxed_in": "r²SCAN", "starting_structure": "a calculated one from the Materials Project"}, "values": {"net_doping_per_cm3": [1e+18, 1e+19, 1e+20, 1e+21], "seebeck_coefficient_microvolt_per_K": {"300 K": [563, 368, 191, 63], "600 K": [674, 476, 283, 116], "900 K": [732, 534, 337, 156]}, "seebeck_coefficient_with_scattering_by_density_of_states_microvolt_per_K": {"300 K": [482, 288, 126, 40], "600 K": [603, 406, 220, 79], "900 K": [668, 470, 277, 112]}, "seebeck_coefficient_by_axis_microvolt_per_K": {"a": {"300 K": [564, 369, 191, 66], "600 K": [676, 479, 286, 118], "900 K": [734, 536, 340, 159]}, "c": {"300 K": [null, null, null, null], "600 K": [null, null, null, null], "900 K": [null, null, null, null]}}, "conductivity_over_relaxation_time_1e18_per_ohm_m_s": {"300 K": [0.023, 0.22, 2.2, 21], "600 K": [0.021, 0.21, 2.1, 20], "900 K": [0.02, 0.2, 2.0, 20]}, "conductivity_over_relaxation_time_by_axis_1e18_per_ohm_m_s": {"a": {"300 K": [0.026, 0.26, 2.5, 25], "600 K": [0.025, 0.25, 2.5, 24], "900 K": [0.024, 0.24, 2.4, 24]}, "c": {"300 K": [null, null, null, null], "600 K": [null, null, null, null], "900 K": [null, null, null, null]}}, "fermi_level_below_the_valence_band_top_eV": {"300 K": [-0.1, -0.04, 0.04, 0.18], "600 K": [-0.26, -0.14, -0.01, 0.17], "900 K": [-0.45, -0.27, -0.09, 0.15]}, "conductivity_mass_in_electron_masses": {"300 K": [1.2, 1.3, 1.3, 1.4], "600 K": [1.3, 1.3, 1.3, 1.4], "900 K": [1.4, 1.4, 1.4, 1.4]}, "seebeck_mass_in_electron_masses": {"300 K": [1.7, 1.7, 1.9, 2.1], "600 K": [2.0, 2.0, 2.1, 2.2], "900 K": [2.1, 2.1, 2.1, 2.2]}, "highest_power_factor_over_relaxation_time_1e10_W_per_m_K2_s": {"300 K": 9.7, "600 K": 28, "900 K": 48}, "doping_at_that_power_factor_per_cm3": {"300 K": 4e+20, "600 K": 8e+20, "900 K": 1e+21}, "seebeck_coefficient_at_that_power_factor_microvolt_per_K": {"300 K": 106, "600 K": 131, "900 K": 156}, "gap_of_these_bands_eV": 2.7}, "ground_state": {"method": "r²SCAN", "program": "dft", "energy_above_hull_meV_per_atom": 0, "magnetic_order": "none"}, "notes_on_the_results": {"notes": ["The bands have a gap of 2.70 eV, against a gap of 2.72 eV without spin–orbit coupling.", "The sums count the calculated bands' states within 1.2 eV of the band edges, with BoltzTraP2's limit on the Fermi function's argument (fd._FD_XMAX) set to 60. For the second set, our script finds the mean squared velocity at each energy in bins of 0.005 meV, on up to eight randomly shifted k-meshes.", "BoltzTraP2 interpolated the bands from 342 k-points that symmetry leaves distinct, and misses further points near the edges by about 2 meV. The crystal's lattice planes lie up to 31.1 Å apart, so each k-point near a band edge was put on a line of 16 across the zone, at right angles to those planes. As a check, the sums were repeated with lines of half as many, and with a Fourier series that is smoother from one line to the next, each time with other random shifts. That changes the given tables of Seebeck coefficients and conductivities by 5% or less, with a coefficient's size taken as at least 86 μV/K and at most 500. Any that it changes by over 5%, or doesn't give, is null, as is an axis's coefficient wherever its conductivity is. So is any mass or power factor that rests on one, or itself changes by over 10%, or whose best doping isn't settled.", "The highest power factor is sought among the dopings of 10¹⁷ to 10²¹ per cm³ that give the coefficient the carriers' own sign, and leave the Fermi level within 0.5 eV of the gap. At 900 K it is still rising at one of those limits."]}, "run_times": {"this_property": ["r²SCAN+SOC single point with band energies, 4 runs (20 atoms, 36 k-points): from 13 s (bands at 3 k-points) to 44 s (bands at 44 k-points) on 16 vCPUs (AMD EPYC), summing to 98 s.", "r²SCAN+SOC single point with band energies, 2 runs (20 atoms, 36 k-points): 5.4 min (bands at 146 k-points) and 5.7 min (bands at 147 k-points) on 16 vCPUs (Intel Xeon).", "BoltzTraP2, band interpolation and Boltzmann transport, 3 runs (20 atoms, 60 bands): from 2.1 min (178 irreducible k-points) to 5.6 min (342 irreducible k-points) on 4 vCPUs, summing to 10 min.", "Together these used 4.1 vCPU-hours."]}}